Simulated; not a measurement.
{"formula": "InGa3As4", "space_group": "P-43m", "property": "point defect", "of": {"defect": "Si on Ga's site"}, "method": {"name": "DD-RSH-CAM supercell at one k-point, with the atoms held where r²SCAN+rVV10 left them after a search in PBEsol, and corrected for its size", "program": "VASP 6.6.1, with our DFT code for the band gap and the permittivities, and pydefect 0.10.1 for the correction", "known_error": "Seventeen donors' levels were 0.19 eV from measured ones on average, but the six deeper than 0.1 eV were 0.4 off and the worst 1.7."}, "notes": ["Charges from +1 to −3 were calculated, in a supercell of 48 atoms whose images lie 10.0 Å apart. There, at one mean-value k-point, away from Γ, VASP relaxed 14 defect structures with PBEsol, and then, with r²SCAN+rVV10, the best at each charge that the defect held. A relaxation stops, often at its first step in the second functional, once it is predicted to gain under 4 meV more in the first or 8 meV in the second, and that gain is counted. One that runs out of steps may have up to 50 meV left. The size correction (after Kumagai and Oba) uses a static permittivity of 14.3.", "A DX centre isn't ruled out, since the search has missed that deep state of charge −1 in other such donors. Only the nearest neighbours are listed, so longer bonds may be left out.", "A shallow level's depth isn't the hybrid's own, since the model takes its mass and permittivity from the study in r²SCAN."], "caution": "The crystal's structure or ground state is in some doubt; see the notes after the results.", "values": {"host_band_gap_eV": 1.14, "stable_charges": [1, 0], "further_charges_may_be_stable": true, "transition_levels": [{"charges": "+1/0", "above_valence_band_eV": 1.14, "below_conduction_band_eV": 0.0, "kind": "shallow donor"}]}, "structure": {"cell": {"a": 5.757}, "sites": [["In", "1a", 0, 0, 0], ["Ga", "3c", 0, 0.5, 0.5], ["As", "4e", 0.2596, 0.2596, 0.2596]], "relaxed_in": "r²SCAN+rVV10", "starting_structure": "an ordered model of a disordered alloy, made by putting other elements into a structure from the Materials Project or the Crystallography Open Database and relaxing it with the learned potential PET-OMat"}, "ground_state": {"method": "r²SCAN+rVV10", "program": "our DFT code", "energy_above_hull_meV_per_atom": 20, "magnetic_order": "none"}, "notes_on_the_results": {"notes": ["VASP then ran DD-RSH-CAM on two of the defect's structures and on the perfect cell, with the atoms held. Those are the states that were stable in r²SCAN or might become so, and the hybrid hasn't tested any other charge. The valence-band top is the perfect cell's highest level, moved by r²SCAN's step from its k-point to the true top, and the gap of 1.1 eV is DD-RSH-CAM's by our DFT code. DD-RSH-CAM's share of exact exchange falls from 100% at short range to 8% at long range, which is the inverse of the crystal's electronic permittivity, and is half way between at 0.4 Å.", "As the Fermi level rises through the gap, the defect's charge goes from +1 to 0. (+1/0) is shallow: no deeper state of its electron was found, and a hydrogen-like model with a calculated band mass of 0.068 free-electron masses binds it by under 0.01 eV. No negative state was found to be stable in the gap.", "Counting from the valence-band top, the study from r²SCAN+rVV10's energies, in HSE06's gap of 1.0 eV, has (+1/0) shallow, under 0.01 eV from the conduction-band bottom by a hydrogen-like model.", "At a charge of +1, it has 4 As at 2.40 Å, where Ga had 4 As at 2.46 Å.", "The remaining notes are on the crystal's structure and ground state.", "At its size, the gap in r²SCAN+rVV10 is typically 20 to 40% too narrow, by our tests, and can be under half the real one."]}, "run_times": {"this_property": ["Our DFT code, r²SCAN DFPT permittivity and Born charges with their ground state (8 atoms, 256 k-points, 256-point k-mesh for the density and further k-points of its own for the field's response): 20 s on 16 vCPUs (AMD EPYC).", "Our DFT code, RPA@r²SCAN dielectric matrix at one q-point with its ground state (8 atoms, 4 k-points, 796 empty bands, 150 eV screening cutoff): 10 s on 16 vCPUs (AMD EPYC).", "Our DFT code, DD-RSH-CAM single point (8 atoms, 5×5×5 k-mesh): 31 s on 16 vCPUs (AMD EPYC).", "Our DFT code, DD-RSH-CAM's screened stand-in single point with band energies (8 atoms, 5×5×5 k-mesh, bands at 1 k-point): 34 s on 16 vCPUs (AMD EPYC).", "Our DFT code, r²SCAN single point, 2 runs (8 atoms): 5 s (54 k-points) and 7 s (256 k-points) on 4 vCPUs (AMD EPYC).", "Our DFT code, r²SCAN single point with band energies, 3 runs (8 atoms): from 5 s (128 k-points, bands at 2 k-points) to 11 s (128 k-points, bands at 48 k-points) on 4 vCPUs (AMD EPYC), summing to 21 s.", "Our DFT code, HSE06 single point with band energies (8 atoms, 5×5×5 k-mesh, bands at 1 k-point): 36 s on 16 vCPUs (AMD EPYC).", "Our DFT code, r²SCAN DFPT Γ-point phonons, permittivity and Born charges with their ground state (8 atoms, 256 k-points, 256-point k-mesh for the density and further k-points of its own for the field's response): 33 s on 16 vCPUs (AMD EPYC).", "pydefect, finite-size charge corrections, 15 runs: 2 to 3 s each on 4 vCPUs (AMD EPYC), summing to 37 s.", "Its runs, timed or not, include those on the perfect crystal, and the semilocal search for the defect's structures."]}}